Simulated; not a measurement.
{"property": "capture of carriers at a defect's level", "host": "β-Ga₂O₃", "formula": "Ga2O3", "space_group": "C2/m", "defect": "Zn on a site of Ga next to a vacancy of Ga", "symbol": "Zn_Ga–v_Ga", "level": "(+2/+1)", "lies_on": "site 1 of Ga's 2 kinds (4 O at a mean 1.84 Å in the crystal) and site 1 of Ga's 2 kinds (4 O at a mean 1.84 Å in the crystal)", "series": ["Capture at the levels of Zn_Ga–v_Ga in β-Ga₂O₃", "Capture at the (+2/+1) level of Zn_Ga in β-Ga₂O₃, alone and with a neighbouring defect", "Capture at the (+2/+1) level of v_Ga in β-Ga₂O₃, alone and with a neighbouring defect"], "method": "Every value is calculated by DFT, and not measured, in our plane-wave PAW DFT code. Each is under its method's name: the screened hybrid HSE06; DD-r²SCAN, which is r²SCAN with a share of 1/ε∞ = 0.265 of unscreened exact exchange; the middle-range hybrid HISS; or plain r²SCAN, whose gap is too narrow. The cell has 170 sites, on r²SCAN's lattice, with one mean-value k-point and smooth cutoffs centred on 510 eV (HSE06 and HISS) and 540 eV (DD-r²SCAN and r²SCAN). Each charge's start came from a search of many sites, shapes and spins in r²SCAN and HSE06, on an earlier build, or from further HSE06 relaxations that bettered it. HSE06 relaxed those starts. To find two states that a downhill path joins, one charge's structure is then given the other charge and relaxed. Each method relaxed both states at those spins, and followed each along the line through the minima, with closed shells kept unpolarised. Lower electronic states were searched for at both minima's structures, and not at the other points. The points take a looser SCF tolerance than the default, which moved a test's energy by under 0.2 meV. Where the carrier leaves its orbital on the defect, the difference of the two curves is extended as a straight line. Levels have Kumagai and Oba's correction (Phys. Rev. B 89, 195205), and count from that method's own band edges. The ions beyond the cell are added, as a second vibration that a point charge displaces, to the relaxation energies, Huang–Rhys factors, light, barriers and cross-sections. Cross-sections follow Alkauskas, Yan and Van de Walle (Phys. Rev. B 90, 075202), on each method's anharmonic curves. All take HSE06's electron–phonon coupling with the bands within 26 meV of the edge, uncorrected for the cell's charge, and a point charge's Sommerfeld factor at HSE06's harmonic mean mass. That analysis is by our own code. There is no spin–orbit coupling, dispersion term, vibrational entropy or narrowing of the gap by vibrations.", "lab_check": {"result": "This kind missed most of the marks that were set before it was compared with measurements. Only its levels passed. The figures are HSE06's, mostly for Si, Ge and GaN, and no gate oxide or silicon nitride was checked.", "levels": "Passed in HSE06 and DD-r²SCAN, and missed in the other two. 55 of 57 were found, and missed by 0.13 eV on average (10% of the gap), and by up to 0.67. DD-r²SCAN's missed by 0.13, HISS's by 0.18 and r²SCAN's by 0.28. Differences within a host missed by 0.14 eV, which is 90% of their mean size, though those over 0.2 eV had the right sign in 93% of pairs. The only three in oxides (Ga₂O₃ and ZnO) were all about 0.4 eV too shallow (34 to 71% of their depth). HSE06's gaps of GaN and AlN are 8% too narrow, and the other hybrids' 5 to 16% too wide. Oxides' gaps may be further off.", "relaxation_energies": "Missed. 20 were too large by 0.17 eV on average (53% of the measured mean), as an offset and not a factor, and the other hybrids' were larger still. In GaN about 0.07 eV of that comes from how the measured ones are defined. Changes within a host were good to 28%, and those over 0.1 eV had the right sign in 96% of pairs. Ten phonon energies were 37% too low, largely as they leave out the ions beyond the cell.", "light": "Missed. All 16 energies were too low, by 0.45 eV on average (17%; DD-r²SCAN's missed by 12% and HISS's by 11%) and by up to 1.3 in ZnO, though changes over 0.2 eV within a host all had the right sign. Ten widths in GaN were within 11% on average, but their order was unreliable.", "cross_sections": "Missed badly. 30 of 44 got a value. The 16 that release under three times their relaxation energy were off by a median factor of 10, and by up to 10⁵. The other 14 were off by a median factor of about 6,000, and by up to 10¹⁰ or more, nearly all too low, as were all 7 at attractive centres.", "barriers": "Missed. The cross-sections' own had a value for only 11, which missed by 0.02 eV on average, or as much as their size. Of the 16 classical barriers on the curves, 8 were under 0.1 eV, and the rest were 0.12 to 2.3 eV. So a high barrier or a small cross-section here doesn't show that the real capture is slow."}, "known_error": "A random sample, of 69 levels of 25 defects, was repeated in HSE06 in a cell about twice as large, at one k-point. In gaps over 2 eV the levels moved by 0.3% of the gap on average, the relaxation energies by 1.5% of their mean and the barriers by 5% of theirs. In narrower gaps those were 1.3%, 7% and 27%, the last mostly in a few cases. Cross-sections typically moved under twofold, but at worst by over 10⁵ (in Ge). By the later, fuller set of those repeats, about one in nine distances between the minima, and one in seven Huang–Rhys factors, moved by 10% or more. Searching 26 crossings in all coordinates changed their barriers by about 20% of their mean, and lowered 5 by over 0.1 eV. In a small cell, VASP's HSE06 repeated 172 sums of the two relaxation energies to 0.3% of their mean in the wider gaps, and to 0.5% in the narrower. In one more it ended in another electronic state, and was 55% higher. A barrier that rests on an extended curve is rough. Searching 61 defects again, with three times the random moves, found a lower state at 7 of their 183 stable charges (4%).", "definitions": "Q is the mass-weighted distance along the straight line from the higher charge's minimum (x = 0) to the lower's (x = 1). A charge's relaxation energy is its energy at the other's structure above its own minimum. Its phonon energy is from the cell's curvature along Q about that minimum, and its Huang–Rhys factor counts the phonons in its relaxation. A barrier on the curves is the least classical energy at which the two states meet, with the carrier at its band's edge. Tunnelling or a crossing off the line can make a real activation energy far lower, and a repulsive centre's field adds to it. Marcus's is (released − λ)²/4λ, for the mean relaxation energy λ, where the two are within twofold. A capture is inverted if it releases more than the final charge's relaxation energy. Light's energies are vertical ones, between the level and that band's edge. They're given where they lie in the gap and both charges keep the carrier on the defect, and don't show that it glows. A width is at half height, for a Gaussian. It takes one vibration along the line for all those in the cell, and so is narrower than they would give wherever soft and stiff ones both take part. A cross-section is for direct capture by many phonons alone, into one final structure, and is the coefficient over √(3kT/m), with the density-of-states mass. It leaves out capture through excited or hydrogen-like states, other vibrations, Auger capture and light, so a real one can be far larger. The carrier is taken to be in its band, though many oxides trap holes by themselves. A host's atom between the sites, with an empty site beside it, has sometimes just swung aside by about 1 Å, with its bonds whole. A small v is a vacancy.", "notes_with_values_in_HSE06_unless_they_name_another_method": ["In this host HSE06 traps a hole with no defect, about 0.24 eV from its band's edge. So a defect binds one only by as much as its level is deeper than that.", "Some of these results are doubtful; see the notes after them."], "band_gap_eV": {"HSE06": 4.21, "DD-r²SCAN": 5.54, "HISS": 5.39, "r²SCAN": 3.02}, "level_above_valence_band_eV": {"HSE06": 0.63, "DD-r²SCAN": 1.41, "HISS": 1.23, "r²SCAN": -0.11}, "distance_between_the_minima_u½Å": {"HSE06": 2.52, "DD-r²SCAN": 2.62, "HISS": 2.72, "r²SCAN": 2.24}, "longest_move_of_an_atom_Å": {"HSE06": 0.13, "DD-r²SCAN": 0.14, "HISS": 0.14, "r²SCAN": 0.12}, "part_of_each_relaxation_energy_from_ions_beyond_the_cell_eV": 0.3, "states": [{"charge": 2, "net_spin_μB": 2, "structure_in_HSE06": "One Zn lies on a 4-fold site of Ga, with 4 O at 1.84 to 2.10 Å. A 4-fold site of Ga is empty, 3.64 Å from the Zn. Of the host's other atoms, these have drawn together: O–O from 2.81 to 1.45 Å and O–O from 2.81 to 1.45 Å.", "relaxation_is_a_rough_one_from_an_extended_curve_in": "r²SCAN", "relaxation_energy_eV": {"HSE06": 1.17, "DD-r²SCAN": 1.38, "HISS": 1.46, "r²SCAN": 0.82}, "phonon_energy_meV": {"HSE06": 35, "DD-r²SCAN": 36, "HISS": 36, "r²SCAN": 32}, "Huang_Rhys_factor": {"HSE06": 29.0, "DD-r²SCAN": 34.0, "HISS": 36.0, "r²SCAN": 20.0}}, {"charge": 1, "net_spin_μB": 1, "structure_in_HSE06": "One Zn lies on a 4-fold site of Ga, with 4 O at 1.85 to 2.08 Å. A 4-fold site of Ga is empty, 3.62 Å from the Zn. Of the host's other atoms, these have drawn together: O–O from 2.81 to 1.45 Å and O–O from 2.81 to 1.45 Å.", "relaxation_energy_eV": {"HSE06": 1.38, "DD-r²SCAN": 1.49, "HISS": 1.56, "r²SCAN": 1.08}, "phonon_energy_meV": {"HSE06": 39, "DD-r²SCAN": 40, "HISS": 40, "r²SCAN": 39}, "Huang_Rhys_factor": {"HSE06": 31.0, "DD-r²SCAN": 34.0, "HISS": 36.0, "r²SCAN": 24.0}}], "electron_capture": {"reaction": "Zn_Ga–v_Ga(+2) + e⁻ → Zn_Ga–v_Ga(+1)", "centre": "attractive", "energy_released_eV": {"HSE06": 3.57, "DD-r²SCAN": 4.13, "HISS": 4.16, "r²SCAN": 3.13}, "barrier_rests_on_an_extended_curve_in": "HSE06, DD-r²SCAN, HISS and r²SCAN", "Marcus's_barrier_eV": {"HSE06": 1.04, "DD-r²SCAN": 1.26, "HISS": 1.17, "r²SCAN": 1.26}, "emitted_light_eV": {"HSE06": 2.2, "DD-r²SCAN": 2.64, "HISS": 2.6, "r²SCAN": 2.05}, "its_width_at_0_K_eV": {"HSE06": 0.59, "DD-r²SCAN": 0.61, "HISS": 0.62, "r²SCAN": 0.5}, "absorbed_light_that_frees_the_carrier_eV": {"DD-r²SCAN": 5.52}, "doubts_on_the_cross_section": "An attractive centre often captures much faster through its hydrogen-like states.", "direct_multiphonon_cross_section_at_300_K_cm²": {"HSE06": 7.3e-23, "DD-r²SCAN": "under 1e-24", "HISS": "under 1e-24", "r²SCAN": "under 1e-24"}, "in_HSE06": {"coupling_eV_per_u½Å": 0.014, "coupling_taken_at": "Zn_Ga–v_Ga(+1)", "Sommerfeld_factor_at_300_K": 15.0, "coefficient_at_300_K_cm³_per_s": 1.6e-15, "cross_section_cm²": {"150 K": 2.8e-24, "450 K": 2e-21}, "its_activation_energy_near_300_K_eV": 0.19}}, "hole_capture": {"reaction": "Zn_Ga–v_Ga(+1) + h⁺ → Zn_Ga–v_Ga(+2)", "centre": "repulsive", "energy_released_eV": {"HSE06": 0.63, "DD-r²SCAN": 1.41, "HISS": 1.23, "r²SCAN": -0.11}, "barrier_rests_on_an_extended_curve_in": "r²SCAN", "barrier_on_the_curves_eV": {"HSE06": 0.08, "DD-r²SCAN": 0.0, "HISS": 0.01}, "Marcus's_barrier_eV": {"HSE06": 0.08, "DD-r²SCAN": 0.0, "HISS": 0.01, "r²SCAN": 0.3}, "absorbed_light_that_frees_the_carrier_eV": {"HSE06": 2.01, "DD-r²SCAN": 2.9, "HISS": 2.79, "r²SCAN": 0.97}, "doubts_on_the_cross_section": "A point charge overstates the repulsion of so heavy or weakly screened a carrier.", "direct_multiphonon_cross_section_at_300_K_cm²": {"HSE06": 1.3e-21, "DD-r²SCAN": 2.3e-20, "HISS": 1.6e-20, "r²SCAN": "under 1e-24"}, "its_range_among_the_hybrids_in_decades": 1.2, "in_HSE06": {"coupling_eV_per_u½Å": 0.0077, "coupling_taken_at": "Zn_Ga–v_Ga(+2)", "Sommerfeld_factor_at_300_K": 1.4e-05, "coefficient_at_300_K_cm³_per_s": 7.9e-15, "cross_section_cm²": {"150 K": 2.1e-23, "450 K": 1e-20}, "its_activation_energy_near_300_K_eV": 0.14}}, "agreement_between_methods": {"the_level_lies": {"in the gap's lower half": "HSE06, DD-r²SCAN and HISS", "outside the gap": "r²SCAN"}, "the_lower_barrier_on_the_curves_is": {"the hole's": "HSE06, DD-r²SCAN, HISS and r²SCAN"}, "the_electron's_capture_is": {"inverted": "HSE06, DD-r²SCAN, HISS and r²SCAN"}, "the_hole's_capture_is": {"not inverted": "HSE06, HISS and r²SCAN", "inverted": "DD-r²SCAN"}, "range_of_λ_among_the_hybrids_as_percent_of_its_mean": 17}, "atoms_in_HSE06": {"orbital_that_takes_the_carrier": "By Löwdin's projections at x = 0.5 and one k-point, which can make like atoms differ, it has 73% on O4 (mostly p) and 6% on O10 (mostly p), and 3% on the half of the atoms that is furthest from the defect.", "bonds_and_near_distances_that_change_most_Å_from_+2_to_+1": ["O4–Ga2 2.055 → 1.914", "Ga3–O4 2.051 → 1.911", "Ga1–O4 2.001 → 1.879", "O11–Ga1 2.138 → 2.223", "Ga4–O10 2.134 → 2.050", "Ga1–O10 2.122 → 2.203", "O4–O5 2.865 → 2.939", "O4–O6 2.879 → 2.949", "O6–O5 3.178 → 3.231"], "columns": "atom | place at x = 0, in Å from the defect's middle | move to x = 1, in Å | moments at x = 0 and 1, in μB | Bader charges likewise", "nearest_atoms": ["Zn1 | -0.77 0.00 -1.65 | 0.02 0.00 0.01 | 0.00 0.00 | 1.35 1.35", "O1 | 1.16 0.01 3.41 | 0.01 -0.01 0.02 | 0.89 0.89 | -0.72 -0.72", "O2 | -1.01 0.01 -3.48 | 0.01 0.00 0.01 | 0.00 0.00 | -1.31 -1.32", "O3 | -2.13 0.00 -0.34 | 0.00 0.00 0.00 | 0.00 0.00 | -1.32 -1.32", "O4 | 2.25 0.00 0.30 | 0.02 0.00 -0.03 | 0.80 0.00 | -0.77 -1.29", "O5 | -0.12 -1.59 0.66 | -0.05 -0.03 0.01 | 0.01 0.00 | -0.65 -0.66", "O6 | -0.12 1.59 0.66 | -0.04 0.02 0.01 | 0.01 0.00 | -0.65 -0.66", "O7 | 0.21 1.63 -0.76 | -0.03 0.00 0.02 | 0.00 0.00 | -0.74 -0.73", "O8 | 0.22 -1.62 -0.76 | -0.03 0.00 0.02 | 0.00 0.00 | -0.74 -0.73", "O9 | 2.33 0.00 -2.13 | 0.06 0.00 -0.10 | 0.04 0.00 | -1.32 -1.35", "Ga1 | 4.07 0.00 1.13 | -0.13 0.00 -0.01 | 0.01 0.00 | 2.05 2.04", "Ga2 | 2.35 1.58 -1.01 | 0.04 -0.11 0.06 | 0.01 0.00 | 2.04 2.03", "Ga3 | 2.36 -1.58 -1.01 | 0.04 0.11 0.06 | 0.01 0.00 | 2.04 2.03", "O10 | 4.18 1.49 -0.38 | 0.06 0.10 0.00 | 0.04 0.00 | -1.33 -1.36", "O11 | 4.20 -1.51 -0.39 | 0.05 -0.09 -0.01 | 0.04 0.00 | -1.33 -1.36", "Ga4 | 4.01 3.05 1.06 | 0.01 -0.01 -0.02 | 0.00 0.00 | 2.06 2.06"]}, "curves_in_HSE06": {"columns": "x | Q in u½Å | the cell's energy in eV above its own minimum, of Zn_Ga–v_Ga(+2) | of Zn_Ga–v_Ga(+1). Brackets mark a point that the curve leaves out, as one charge's electrons are changing their state there or before it, and a dash one that wasn't obtained.", "points": ["-1.69 | -4.26 | 2.593 | –", "-1.23 | -3.10 | 1.394 | –", "-0.80 | -2.02 | 0.596 | –", "-0.39 | -0.97 | 0.140 | (1.927)", "0.00 | 0.00 | 0.000 | 1.079", "0.25 | 0.63 | 0.058 | 0.620", "0.50 | 1.26 | 0.232 | 0.281", "0.75 | 1.89 | 0.515 | 0.072", "1.00 | 2.52 | 0.874 | 0.000", "1.35 | 3.40 | (1.147) | 0.149", "1.70 | 4.28 | – | 0.613", "2.04 | 5.14 | – | 1.414", "2.39 | 6.03 | – | 2.617"]}, "host_crystal": {"primitive_cell_Å": ["0.0000 3.0398 0.0000", "-1.3888 0.0000 5.6410", "6.1283 -1.5199 0.0022"], "supercell_matrix": [[-2, -2, -1], [-4, 1, 0], [1, -1, -2]], "nearest_image_Å": 12.6, "means_over_directions_in_r²SCAN": {"optical_permittivity": 3.78, "static_permittivity": 11.0, "mean_longitudinal_optical_phonon_meV": 80}, "masses_of_one_band_and_valley_in_HSE06": {"electron": {"density_of_states": 0.27, "harmonic_mean": 0.27}, "hole": {"density_of_states": 3.7, "harmonic_mean": 3.6}}}, "notes_on_the_results": {"notes_with_values_in_HSE06_unless_they_name_another_method": ["The search for starts, in HSE06 or r²SCAN, met a state well under its own lowest Zn_Ga–v_Ga(+2), at this charge or another, in which the host had rearranged further or another defect had formed. That state wasn't taken as a start.", "The search for starts, in HSE06 or r²SCAN, met a state well under its own lowest Zn_Ga–v_Ga(+1), at this charge or another, in which the host had rearranged further or another defect had formed. That state wasn't taken as a start.", "In r²SCAN the level lies outside the gap, so one of the two charges would give up its carrier to a band."]}, "run_times": ["HSE06 relaxation and search for lower electronic states in our DFT code, 3 runs (169 atoms): 33 to 40 s each on one H100.", "HSE06 in our DFT code: both charges' relaxations, the points of both curves, and the searches for lower electronic states (169 atoms): 282 s on one H100.", "HSE06 relaxation of the perfect supercell, and band edges in the primitive cell, in our DFT code (170 atoms): 19 s on one H200.", "HSE06 electron–phonon couplings with the band edges in our DFT code (169 atoms): 239 s on one H100.", "DD-r²SCAN in our DFT code: both charges' relaxations, the points of both curves, and the searches for lower electronic states (169 atoms): 375 s on one H100.", "DD-r²SCAN relaxation of the perfect supercell, and band edges in the primitive cell, in our DFT code (170 atoms): 17 s on one H200.", "HISS in our DFT code: both charges' relaxations, the points of both curves, and the searches for lower electronic states (169 atoms): 361 s on one H100.", "HISS relaxation of the perfect supercell, and band edges in the primitive cell, in our DFT code (170 atoms): 51 s on one H200.", "r²SCAN in our DFT code: both charges' relaxations, the points of both curves, and the searches for lower electronic states (169 atoms): 1,166 s on 32 vCPUs (Intel Xeon 6975P-C).", "r²SCAN relaxation of the perfect supercell, and band edges in the primitive cell, in our DFT code (170 atoms): 20 s on 32 vCPUs (AMD EPYC)."]}